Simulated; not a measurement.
{"formula": "NaNi(SO4)2", "space_group": "P-3", "property": "refractive index and optical absorption", "method": {"name": "r²SCAN+U by independent particles, moved to HSE06's gap, without excitons, local fields, phonons or spin–orbit coupling", "program": "dft", "known_error": "We have no test on magnets, and in our tests on 54 other crystals with direct gaps over 1.2 eV, it missed the refractive index measured below the gap by 3% on average."}, "notes": ["HSE06 can hold up moments and open a false gap in a compound that is really a metal, as many with one d electron or a mixed valence are.", "The onsets share the error of HSE06's gap. In our tests on 44 magnetic insulators of 3d metals, HSE06 missed the measured gap, mostly an edge of absorption, by 0.7 eV on average, and was usually too wide.", "The remaining notes are on the crystal's structure and ground state.", "In our tests on oxides, the gap in r²SCAN with a U missed measured ones by 0.5 eV on average, and was about as often too wide as too narrow.", "r²SCAN+U can choose the wrong magnetic order, or give one to a crystal that really has none."], "caution": "Some of these results are doubtful; see the notes after them.", "values": {"refractive_index_at_long_wavelengths": 2.48, "electronic_permittivity": 6.41, "refractive_index_at_589_nm": 0.87, "refractive_index_at_589_nm_by_polarisation": {"across c": 0.63, "along c": 0.47}, "birefringence_at_long_wavelengths": 1.274, "birefringence_at_589_nm": 1.053, "abbe_number": null, "onset_of_direct_absorption_at_1_per_μm_eV": 1.25, "onset_above_band_gap_eV": 0.1, "onset_of_direct_absorption_at_10_per_μm_eV": 1.31, "direct_absorption_at_589_nm_per_μm": 31, "efficiency_of_an_ideal_solar_cell_0.5_μm_thick_by_direct_absorption_percent": 29.4}, "structure": {"cell": {"a": 4.712, "c": 7.34}, "sites": [["Na", "1a", 0, 0, 0], ["Ni", "1b", 0, 0, 0.5], ["S", "2d", "1/3", "2/3", 0.2689], ["O", "2d", "1/3", "2/3", 0.0707], ["O", "6g", 0.0507, 0.3541, 0.3338]], "relaxed_in": "r²SCAN+U (U = 2.4 eV on Ni)", "starting_structure": "a calculated one from the Alexandria database"}, "ground_state": {"method": "r²SCAN+U", "program": "dft", "energy_above_hull_meV_per_atom": 86, "magnetic_order": "antiferromagnetic"}, "notes_on_the_results": {"notes": ["Every transition is moved up by 0.95 eV, which makes the least direct gap 1.25 eV, as in HSE06. The band gap in HSE06 is 1.15 eV, and without phonons nothing is absorbed between the two.", "The transition across r²SCAN+U's least direct gap is forbidden or nearly so: its Kane energy 2|p|²/m is under 0.01 eV. No transition at that point up to 3.0 eV higher has a mean Kane energy of 1 eV. But absorption is strong just above that gap, so the transition across the least direct gap doesn't describe the edge.", "The polarisations' onsets lie close together: their spread, from where one reaches 1 per μm to where all do, is 0.02 eV.", "Up to 8 eV, the mean ε₂, smoothed by 0.1 eV, has peaks of 17 at 1.5 eV, 1.3 at 3.4 eV, 1.4 at 5.1 eV and 0.96 at 7.0 eV.", "Light of 589 nm lies above the direct gap, so the index there is the real part of a complex one, which we haven't tested and which can change fast with the wavelength. The mean index doesn't rise from 656 nm to 486, where it is 1.73 and 0.90, so it has no Abbe number.", "The mean indices, the absorption, its onsets and the efficiency are from n and k averaged over the three principal polarisations, whose permittivities are the eigenvalues of the complex tensor. The electronic permittivity is the mean of those eigenvalues in the static limit, and so needn't be the mean index squared. At 589 nm the three polarisations have indices of 0.47, 0.65 and 1.48, and coefficients 4πk/λ of 51, 37 and 6.0 per μm. The principal polarisations aren't all linear here, so their indices differ from those of linear ones, which give the birefringence. The calculated state has less symmetry than the space group, so the principal polarisations aren't those that the space group singles out, and this spectrum is that of one domain. A figure across c is from ε averaged over that plane. Where the polarisations differ much, a real film or powder can be far from their mean, depending on its grains' size and orientation. For the first polarisation, ε₁ is negative, and a flat face would reflect 76% of the light, so the coefficient says how fast light dies away inside the crystal, and not how much of a beam is absorbed. Strong transitions at lower photon energies push at least one polarisation's ε₁ near or below zero there. Local fields and those transitions' lifetimes would move and weaken that resonance, so the values at this wavelength are only rough.", "Sunlight (AM1.5G) offers 42.4 mA/cm² above the band gap of 1.15 eV, of which a film 500 nm thick on a mirror, with no reflection at its front, absorbs 37.4 by direct transitions. With only the radiative loss of a perfect absorber with that gap, a film's efficiency would be 29.4%. That is as uncertain as the absorption near the edge.", "The shift exceeds the gap that it corrects, so the strength of the absorption near the edge is uncertain. Where that absorption is strong, the index is uncertain too, even at long wavelengths. In a magnet one shift for all transitions is crude, and those within an ion's own shell, which colour many such crystals, are missing. Its magnetic order, with its orbitals, has less symmetry than the given structure, and so adds to any difference between polarisations. Domains, or warmth, would average that part out.", "The order of its spins splits polarisations that the given structure makes alike, so the spread of the onsets is unsure, and the birefringence may owe something to that order.", "The remaining notes are on the crystal's structure and ground state.", "A distortion to a lower symmetry strains the crystal by up to 2.1% and shifts atoms by up to 0.07 Å, which is averaged out in the structure that is given."]}, "run_times": {"this_property": ["HSE06 single point with band energies (24 atoms, 45 k-points, bands at 9 k-points, spin-polarised): 91 s on 16 vCPUs (Intel Xeon).", "r²SCAN+U single point with independent-particle optics (24 atoms, 160 k-points, 162 bands, k·p interpolation between the k-points, spin-polarised): 46 s on 16 vCPUs (AMD EPYC).", "r²SCAN+U single point with independent-particle optics (24 atoms, 160 k-points, 1 k-point for the optics, 38 empty bands, spin-polarised): 1.8 min on 16 vCPUs (Intel Xeon).", "Together these used 65 vCPU-minutes."]}}